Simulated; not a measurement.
{"property": "binding of a point defect to a dislocation", "host": "GaAs", "host_structure": "zinc-blende", "dislocation": "30° Shockley partial", "burgers_vector": "1/6⟨112⟩, 2.31 Å long", "line": "⟨110⟩", "glide_plane": "{111}", "core": "As core", "form": "glide set, with its core atoms paired along the line", "defect": "Be in place of Ga", "series": ["Substitutes for Ga, and its vacancy, at the 30° Shockley partial (As core) in GaAs, by defect", "Be in place of Ga at the dislocations of GaAs, by dislocation"], "definition": "The defect's energy in the perfect crystal less that at its best place found at the core, each over the same cell without it, so that a positive value means attraction. The defect is defined by the atoms added and removed, and may take any shape. The main value has the Fermi level at the middle of each method's own gap, and on each side the charge that HSE06 makes stable there, among those found. The cores' own bands keep their filling.", "cell": "A periodic cell of 576 atoms, 16.0 Å long along the line, has two straight dislocations of opposite sign, joined by a ribbon of intrinsic stacking fault. Each lies 19 Å from the nearest other, and the cell was strained to cancel its mean stress, except along the line. The two cores are chemically unlike, and can carry opposite charges, which shifts each one's electrostatic potential. One dislocation takes the defect.", "method": "Plane-wave PAW DFT in our DFT code, at 0 K, with no vibrations or spin–orbit coupling. Every run has a cutoff of 330 eV (the middle of its fade, and below the program's default for many elements), with our DFT code's larger frozen core for As, and Gaussian smearing of 0.01 eV. r²SCAN relaxed the structures, at its own lattice. The values in HSE06 and a dielectric-dependent r²SCAN hybrid (8.6% exact exchange, which is 1/ε∞ in r²SCAN) are single points on those. Each supercell's energy follows our DFT code's search for lower electronic states, magnetic ones included. The reference is a perfect supercell of 576 atoms with the same length along the line. Forces are under 0.02 eV/Å, at the k-point (¼, ¼, ¼). Charged cells have Kumagai and Oba's correction, with r²SCAN's static permittivity (a mean of 13.7), and the two cells are aligned by the potential at the atoms farthest from the cores. A charge counts only where our own test finds its carriers bound to the defect, and not spread through the cell or along a core. A carrier that only a hybrid's own relaxation would trap is missed.", "search": "At the core the learned potential PET-MAD made 67 relaxations, from unlike sites and from random leaps. At each charge of the main search another learned potential relaxed 47 starts. DFT relaxed 19 structures: the lowest of those and some sites picked for their strain or bonding, and at other charges its own lowest and some with a bond opened. The perfect crystal was searched likewise, with 3 in DFT.", "known_errors": "This kind of calculation missed its small check against measurements. In Si, r²SCAN binds neutral O 44% and neutral B 90% more strongly than measured, and neutral Au 53% more weakly, though measurements average over sites. A weaker check of sites, mostly against images of nitride alloys, passed with 9 of 10: in eight cases in GaN, AlN and diamond (four from one experiment) r²SCAN puts the solute on the observed side of the core, as its size alone would, and in GaN it picks the dislocation that gathers more Al, but not the one that gathers more Mg. Binding energies in other hosts, and the charge levels, are unchecked. In 15 repeats, a cell with 1.8 times the atoms changed r²SCAN's binding by 0.025 eV (3%) on average, and by up to 0.08 eV (20%) for a charged dopant in GaAs. In 5, a longer line changed it by 0.016 eV (1%) on average. In 29 random cases, two searches from different seeds, one twice as wide and neither with exchanges of atoms, gave main values within 0.05 eV in 25. For a vacancy and an interstitial in SiC they differed by 0.6 and 0.7 eV (19 and 66%). In 6 cases the energy at some charge differed by over 0.1 eV, so the other charges and the levels are less sure. On 67 bindings in 14 semiconductors, r²SCAN in VASP differed by 0.024 eV (2%) on average, and at most by 0.18 eV (43%), for Cu in InP. That leaves out five in which VASP ended in another spin state, and those in which it gave no value. In 58 tests of r²SCAN, PBEsol and RPBE on small cells, these settings gave forces within 0.5% of those at 600 eV with the default cores.", "doubts": ["A charged defect's binding here includes the electrostatic potential of a charged line, which depends on the distance to the other core, and in a real crystal on its screening."], "charge": {"at_the_core": -1, "in_the_perfect_crystal": -1}, "binding_energy_eV": {"r²SCAN": 0.24, "HSE06": 0.25, "dielectric-dependent r²SCAN hybrid": 0.25}, "agreement": "All find attraction. They span 0.01 eV, or 4% of their mean size.", "by_charge": {"+1": {"r²SCAN at the core": "leaves holes in a band", "r²SCAN in the perfect crystal": "leaves holes in a band"}, "0": {"r²SCAN at the core": "leaves holes in a band", "r²SCAN in the perfect crystal": "leaves holes in a band"}, "−1": {"r²SCAN at the core": "4 As at 2.24–2.34 Å, 0.0 μB", "r²SCAN in the perfect crystal": "4 As at 2.29 Å, 0.0 μB", "binding_eV": {"r²SCAN": 0.24, "HSE06": 0.25}}, "−2": {"r²SCAN at the core": "4 As at 2.25–2.32 Å, 1.0 μB, but not stable while the clean core is neutral, so the core itself may hold these carriers", "r²SCAN in the perfect crystal": "not calculated"}, "−3": {"r²SCAN at the core": "4 As at 2.25–2.33 Å, 0.0 μB, but not stable while the clean core is neutral, so the core itself may hold these carriers", "r²SCAN in the perfect crystal": "not calculated"}}, "charge_levels": {"about": "Transitions between the charges that count, in eV above the perfect crystal's valence edge, so with no shallow, hydrogen-like ones. HSE06 has only the charges that r²SCAN makes stable in or near its gap, at the core or in the crystal. The core's are given only within the window in which the clean core stays neutral, as judged by the clean array's bands and by opening a bond to trap two carriers.", "r²SCAN": {"crystal's_gap": 0.96, "in_the_perfect_crystal": "none found", "window": [0.1, 0.65], "at_the_core": "none found", "binding_eV_with_the_Fermi_level_at_the_window's_ends": [0.24, 0.24]}, "HSE06": {"crystal's_gap": 1.36, "in_the_perfect_crystal": "none found", "window": [0.12, 0.93], "at_the_core": "none found", "binding_eV_with_the_Fermi_level_at_the_window's_ends": [0.25, 0.25]}}, "by_place": {"about": "r²SCAN's binding at each unlike place that it relaxed, with the charge −1 there and in the perfect crystal.", "columns": ["x from the core's middle (Å)", "y", "the clean site's volume (% over the crystal's)", "nearest atoms", "binding (eV)"], "rows": [[2.0, 0.0, -0.6, "4 As at 2.24–2.34 Å", 0.24], [-0.2, -3.4, 0.1, "4 As at 2.22–2.35 Å", 0.22], [1.0, -6.7, -2.8, "4 As at 2.23–2.29 Å", 0.17], [1.9, 0.0, 8.4, "4 As at 2.30–2.38 Å", 0.15], [1.9, 0.0, -0.6, "4 As at 2.29–2.38 Å", 0.14], [-8.3, -9.8, 0.0, "4 As at 2.29–2.30 Å", 0.02, "between the dislocations"]]}, "structures_in_r²SCAN": {"about": "Of the main states. Atoms are given in Å from the guest, with z along the line, and at the core y normal to {111}. The crystal's nearest neighbours are 2.45 Å apart. A Löwdin charge depends on its basis, and suits only a comparison of the two places.", "clean_core": {"period_ang": 8.02, "in_8.02_ang_of_line": {"rings_of_3_4_5_or_7_atoms": {"5": 3}, "atoms_without_their_four_usual_neighbours": {"As bonded to 1 As and 3 Ga": 2}}, "shortest_and_longest_bonds_ang": {"Ga–As": [2.4, 2.56], "As–As": [2.53, 2.53]}, "least_and_greatest_bond_angle_deg": [91, 124]}, "at_the_core": {"ang_from_the_core's_middle": 2.0, "side": "level with its middle", "clean_site's_Voronoi_volume_percent_over_the_crystal's": -0.6, "clean_site's_neighbours": {"As": 4}, "electron's_potential_energy_at_the_clean_site_over_the_far_atoms'_eV": -0.16, "nearest_atoms": "4 As at 2.24–2.34 Å", "ang_off_its_site": 0.05, "host_atoms_that_moved_over_0.3_bonds": 0, "Lowdin_charge_e": 1.37, "moment_added_to_the_cell_muB": 0.0, "charge_correction_eV": 0.05, "atoms": ["Be 0.00 0.00 0.00", "As -2.02 -0.94 -0.26", "As 1.17 -0.78 -1.77", "As -0.30 2.27 -0.36", "As 0.91 -0.78 2.01", "As -2.20 -0.99 -2.78", "Ga -0.08 -0.01 -3.74", "Ga 1.95 3.25 -0.25", "Ga 3.25 0.01 2.02", "Ga -1.53 3.17 1.52", "Ga 1.25 -3.23 -1.75", "Ga 3.42 0.01 -1.98", "Ga -2.16 -3.33 0.36", "Ga 1.20 -3.20 2.24", "Ga -0.07 -0.02 4.15", "Ga -4.15 0.01 0.69", "Ga -1.54 3.19 -2.37", "As -0.34 2.39 3.66", "As 3.18 2.46 1.79"]}, "in_the_perfect_crystal": {"nearest_atoms": "4 As at 2.29 Å", "ang_off_its_site": 0.0, "host_atoms_that_moved_over_0.3_bonds": 0, "Lowdin_charge_e": 1.36, "moment_added_to_the_cell_muB": 0.0, "charge_correction_eV": 0.05, "atoms": ["Be 0.00 0.00 0.00", "As 0.00 2.29 0.00", "As -2.16 -0.76 0.00", "As 1.08 -0.76 -1.87", "As 1.08 -0.76 1.87", "Ga -3.42 -0.02 -1.95", "Ga -1.12 3.23 -1.95", "Ga -2.30 -3.20 0.00", "Ga -3.42 -0.02 1.96", "Ga -1.12 3.24 1.96", "Ga 1.15 -3.20 -1.99", "Ga 1.15 -3.20 1.99", "Ga 2.26 3.24 0.00", "Ga 3.41 -0.02 -1.99", "Ga 3.41 -0.02 1.99", "Ga 0.03 -0.02 -3.95", "Ga 0.03 -0.02 3.95"]}}, "run_times": ["r²SCAN relaxation of the host alone in the dipole's cell, with a search for lower electronic states, in our DFT code (576 atoms): 48 s on one H200.", "a search of a defect's sites and shapes, with the learned potential PET-MAD, 2 runs (576 atoms): 124 to 224 s each on 16 vCPUs (AMD EPYC, Intel Xeon).", "r²SCAN relaxation of the defect in the dipole's cell, with a search for lower electronic states, in our DFT code, 6 runs (576 atoms): 50 to 100 s each on one H100.", "r²SCAN relaxation of the defect in the dipole's cell, with a search for lower electronic states, in our DFT code, 13 runs (576 atoms): 42 to 93 s each on one H200.", "relaxations with a learned potential, and not DFT, 8 runs (576 atoms): 4 to 8 s each on one shared H100.", "r²SCAN relaxation of the host after the guest has left, in the dipole's cell, with a search for lower electronic states, in our DFT code (576 atoms): 43 s on one H200.", "HSE06 single point of the defect in the dipole's cell, with a search for lower electronic states, in our DFT code, 2 runs (576 atoms): 84 to 90 s each on one H200.", "HSE06 single point of the host alone in the dipole's cell, with a search for lower electronic states, in our DFT code (576 atoms): 93 s on one H100.", "r²SCAN relaxation of carriers that the clean core traps, in the dipole's cell, with a search for lower electronic states, in our DFT code (576 atoms): 52 s on one H200.", "r²SCAN relaxation of carriers that the clean core traps, in the dipole's cell, with a search for lower electronic states, in our DFT code (576 atoms): 54 s on one H100.", "HSE06 single point of carriers that the clean core traps, in the dipole's cell, with a search for lower electronic states, in our DFT code (576 atoms): 89 s on one H200.", "dielectric-dependent r²SCAN hybrid single point of the defect in the dipole's cell, with a search for lower electronic states, in our DFT code (576 atoms): 117 s on one H200.", "dielectric-dependent r²SCAN hybrid single point of the host alone in the dipole's cell, with a search for lower electronic states, in our DFT code (576 atoms): 113 s on one H200.", "r²SCAN relaxation of the host alone in the perfect supercell, with a search for lower electronic states, in our DFT code (576 atoms): 41 s on one H100.", "r²SCAN relaxation of the defect in the perfect supercell, with a search for lower electronic states, in our DFT code, 3 runs (576 atoms): 48 to 88 s each on one H200.", "HSE06 single point of the defect in the perfect supercell, with a search for lower electronic states, in our DFT code (576 atoms): 93 s on one H200.", "HSE06 single point of the host alone in the perfect supercell, with a search for lower electronic states, in our DFT code (576 atoms): 87 s on one H200.", "dielectric-dependent r²SCAN hybrid single point of the defect in the perfect supercell, with a search for lower electronic states, in our DFT code (576 atoms): 117 s on one H200.", "dielectric-dependent r²SCAN hybrid single point of the host alone in the perfect supercell, with a search for lower electronic states, in our DFT code (576 atoms): 114 s on one H200.", "HSE06 single point of the defect in the dipole's cell, with a search for lower electronic states, in our DFT code (576 atoms): 98 s on one H100."]}